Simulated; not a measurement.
{"formula": "TiRhZnIn", "space_group": "F-43m", "property": "orbital make-up of the electronic states", "method": {"name": "r²SCAN, with Löwdin's projections of the states", "program": "our DFT code", "known_error": "In our tests on 61 crystals, our DFT code and VASP agreed within 0.05 eV on a centre and 1 point on a share nine times in ten, but another choice of orbitals often changes a share by 10 to 60% of itself, and typically moves a centre by 0.1 eV, or by 0.3 for an early metal's d and 0.7 for a metal's p."}, "notes": ["Our DFT code projects the states on free atoms' orbitals, made orthogonal by Löwdin's method, and our own script averages over energy, so counts and shares are approximate.", "A shell's centre is the mean energy of the middle 80% of its filled states, over all its element's atoms, and its marks are the means around their 10% and 90% points. Its count includes its share of the bonds, so a formally empty shell has one too.", "In our tests against measurement (in arXiv:1505.05245 and arXiv:2007.11150), r²SCAN put the d states of Zn and Cd 1.6 to 3.2 eV too high.", "Energies are from the Fermi level, and states are counted down to −12 eV, or −17 for Ti 3d, Zn 3d, In 5s and In 5p. A shell may have gaps between its marks, so its centre is a mean and needn't be a level. Weight in a distant band can pull a mark far out, and the centre too.", "Densities of states are of both spins, and are converged to about 5%, except beside narrow peaks and in dips. Those at the Fermi level are averaged over about 0.1 eV, so beside a steep edge they take in its tail.", "The rest of the states lies in shells that aren't named, such as most elements' outer s, or in no orbital, as between the atoms. Most metals' empty p shells aren't projected on, so their neighbours' counts and shares take in part of that weight.", "These states are calculated without spin–orbit coupling, which would split In 5p."], "structure": {"cell": {"a": 6.325}, "sites": [["Ti", "4a", 0, 0, 0], ["Rh", "4c", 0.25, 0.25, 0.25], ["Zn", "4d", 0.75, 0.75, 0.75], ["In", "4b", 0.5, 0.5, 0.5]], "relaxed_in": "r²SCAN", "starting_structure": "a calculated one from the Alexandria database"}, "values": {"filled_shells": {"Ti 3d": {"electrons_per_atom": 3.0, "centre_eV": -1.64, "lower_mark_eV": -4.8, "upper_mark_eV": -0.2}, "Rh 4d": {"electrons_per_atom": 8.4, "centre_eV": -2.61, "lower_mark_eV": -4.2, "upper_mark_eV": -1.2}, "Zn 3d": {"electrons_per_atom": 9.9, "centre_eV": -7.79, "lower_mark_eV": -8.0, "upper_mark_eV": -7.6}, "In 5s": {"electrons_per_atom": 1.2, "centre_eV": -6.88, "lower_mark_eV": -8.9, "upper_mark_eV": -2.8}, "In 5p": {"electrons_per_atom": 2.9, "centre_eV": -3.36, "lower_mark_eV": -6.7, "upper_mark_eV": -0.7}}, "states_at_the_fermi_level_per_eV_per_atom": null, "mean_states_per_eV_per_atom_in_ranges_from_the_fermi_level": {"−1.5 to 0 eV": 0.63, "−0.3 to 0 eV": 0.7, "0 to 0.3 eV": null, "0 to 1.5 eV": 0.8}, "shares_at_the_fermi_level_percent": {"Ti 3d": 58, "Rh 4d": 21, "In 5p": 13, "Zn 3d": 1, "the rest": 7}, "states_at_the_fermi_level_per_eV_per_atom_of_its_element": null}, "ground_state": {"method": "r²SCAN", "program": "our DFT code", "energy_above_hull_meV_per_atom": 101, "magnetic_order": "none"}, "notes_on_the_results": {"notes": ["No value is given for the states at the Fermi level, since the states vary too steeply with energy there for an average to describe them.", "No value is given for the mean density of states from 0 to 0.3 eV, since the k-mesh may be too coarse for it.", "Within 1.5 eV of the Fermi level the density of states, per eV and atom and averaged over about 0.1 eV, is highest (2.35) at +1.30 eV. Within 1.5 eV of the Fermi level it is lowest (0.15) at +0.15 eV."]}, "run_times": {"this_property": ["Our DFT code, r²SCAN single point with density of states (4 atoms, 10×10×10 k-mesh, 18×18×18 k-mesh for the density of states): 16 s on 4 vCPUs (AMD EPYC)."]}}